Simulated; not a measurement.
{"what": "Modifying a surface, as before an etch: added HCl, on α-quartz SiO₂(0001) with 9.7 geminal silanols per nm²", "coverage": "8 HCl molecules in the cell, which is 5.6 per nm², or 8/7 for each (1×1) cell of the unreconstructed face", "series": "The coverage changes, through 1, 2, 4, 6 and 8 in the cell.", "method": "Plane-wave PAW DFT in our DFT code, with a smooth cutoff centred on 570 eV, a Γ-centred 2×2 mesh, a dipole correction, and Gaussian smearing of 0.02 eV, extrapolated to zero. Slabs and gases were relaxed in r²SCAN+rVV10. RPBE, rev-vdW-DF2 and HSE06 are single points on the r²SCAN+rVV10 structures and lattice, and of those only rev-vdW-DF2 has dispersion. The cell keeps the untreated lattice, so a modified layer can be strained. Energies have no zero-point, thermal or spin–orbit terms, and none is a barrier. Each slab's energy had a search for lower electronic states, spin-polarised ones included (a lighter one in HSE06). Each gas is the lowest of a few shapes, in each functional's own lowest spin, which needn't be the measured ground state.", "starting_surface": "H₂₈O₈₄Si₃₅, over 143.6 Å². The slab was cut from the bulk crystal, with five planes of Si. Its lowest layers are held at the bulk's places, and their cut bonds are capped with OH. Its top was annealed with the learned potential PET-MAD-S 1.6, and r²SCAN+rVV10 then chose among several forms.", "search": "Basin hopping with short anneals, on the learned potentials PET-MAD-XS and PET-MAD-S (1.6), which have no spin, tried 10,174 structures, with the added atoms on the surface, in its bonds and beneath it. From the lowest, 400 more were tried on another learned potential. The lowest structures with other added elements were also tried here, first on a learned potential. The surface's own atoms could move, but none was added or lost. A structure didn't count if a molecule had come off (but for a hydride that hydrogen bonds hold), if two like added atoms had bonded, if one lay among the held atoms, or if it stood over 6 Å above the starting top. DFT calculated 21 of them and relaxed 20, with PET-MAD-S choosing the optimiser's steps. The lowest in this cell needn't be the real surface's form, nor one that it can reach.", "known_errors": "This surface's values haven't been checked against measurements. On elemental metals, r²SCAN+rVV10 overbound 14 measured adatoms by a mean 12% of their bonds (0.41 eV), and RPBE erred by 5%. Against nine measured enthalpies of reactions among main-group gases, the bare electronic energies were off by a mean 2% (0.16 eV) in r²SCAN+rVV10, 8% in RPBE, 5% in rev-vdW-DF2 and 2% in HSE06. Against four of tungsten's fluorides, which also lack spin–orbit coupling, r²SCAN+rVV10 overbound by a mean 7% (0.9 eV). Removal energies haven't been checked against measurements, and aren't etch rates. They can jump by several eV between coverages, with how well the hole heals. Of about 1,600 whose remaining atoms another calculation also reached, a fifth were over 10% lower with the rest in its lowest known form. RPBE's removal energies can be far below the others'. In one test each on Si, TiN and HfO₂, relaxing the slabs in RPBE at its own volume raised them by 1, 5 and 19% (up to 0.65 eV), which closed under a fifth of that difference. A second search, twice as hard and from another seed, ended over 0.05 eV a cell above or below the first in 3 of 78 plain overlayers, and in 33 of 76 rebuilt layers. Those 33 differed by a median 3% of the mean reaction energy (0.04 eV), and four by over 10%. On the same structures and one k-point, VASP differed from our DFT code by a mean 0.7% in both 173 reaction energies (0.01 eV) and 100 removal energies (0.03 eV).", "lowest_structure_in_r²SCAN+rVV10": "The added atoms lie on the surface, and break none of its back bonds. Still whole: 3 of the 8 HCl. Formed, and still on the surface: 1 H₂O (1 bonded to an atom of the surface) and 2 H₃O⁺.", "reaction_energies_eV (negative is downhill)": [{"reaction": "HCl(g) → HCl(surface, split or whole)", "mean_from_the_starting_surface": {"r²SCAN+rVV10": -0.34, "RPBE": 0.01, "rev-vdW-DF2": -0.3, "HSE06": -0.15}, "methods_on_its_sign": "too near zero to tell", "mean_from_6_to_8_in_the_cell": {"r²SCAN+rVV10": -0.26, "RPBE": 0.07, "rev-vdW-DF2": -0.21, "HSE06": -0.05}}], "taking_off_an_atom": {"about": "The energy to take one atom of the surface into the gas, alone or with ligands from within 5 Å. PET-MAD-S ranked up to 12 unlike atoms that have enough within that reach, mostly with only their own and the nearest others, and DFT relaxed what the easiest of those left behind. That had no further search, so each value is an upper bound on its reaction's energy in this cell. A lone atom was taken from a modified site. Bonds and moves are net changes, since a like atom can drop into the hole. Only these products were tried.", "from_this_surface": [{"leaves_as": "SiCl₄(g)", "its_unpaired_electrons_in_r²SCAN+rVV10": 0, "energy_eV": {"r²SCAN+rVV10": 3.53, "RPBE": 1.87, "rev-vdW-DF2": 3.23, "HSE06": 2.75}, "methods_on_the_sign": "they agree", "bonds_cut": {"Si–O": 4, "Si–Cl": 2, "Cl–H": 1}, "net_bonds_gained_by_the_rest": {"Si–O": 2, "O–H": 1}, "its_ligands": "It had none of its 4 ligands, and took 4 from other atoms.", "atoms_tried": 2, "largest_move_of_the_rest_Å": 5.09}, {"leaves_as": "H₂O(g)", "its_unpaired_electrons_in_r²SCAN+rVV10": 0, "energy_eV": {"r²SCAN+rVV10": 0.86, "RPBE": 0.58, "rev-vdW-DF2": 0.83, "HSE06": 0.76}, "methods_on_the_sign": "they agree", "bonds_cut": {"Si–O": 1, "Cl–H": 1}, "net_bonds_gained_by_the_rest": {"Si–Cl": 1}, "its_ligands": "It had 1 of its 2 ligands, and took 1 from other atoms.", "atoms_tried": 5, "largest_move_of_the_rest_Å": 2.58}]}, "the_modified_layer": {"about": "All in r²SCAN+rVV10, as means over each group. For the surface's own atoms, two numbers are the values before and after the modification. Bonds are judged by distance. A back bond joins two of the starting surface's atoms, other than H and terminal groups, and counts as broken once it's 25% longer or another atom has gone into it. ICOHP (more negative for a stronger covalent bond, and not a bond energy) and the bond order ICOBI come from our DFT code's own, still provisional projection, and compare only between bonds of the same elements. Bader's charges are left out where their basins are in doubt. Löwdin's depend on the projection, and show only trends.", "added_atoms": [{"atoms": "3 Cl, bonded to 1 H", "height_over_those_Å": 0.22, "Bader_charge_e": -0.41, "Löwdin_charge_e": -0.22, "Cl–H": {"length_Å": 1.338, "range_Å": [1.31, 1.4], "ICOHP_eV": -7.12, "ICOBI": 0.79}}, {"atoms": "3 Cl, held by hydrogen bonds alone", "Bader_charge_e": -0.68, "Löwdin_charge_e": -0.47}, {"atoms": "2 Cl, bonded to 1 Si", "height_over_those_Å": 1.67, "Bader_charge_e": -0.78, "Löwdin_charge_e": -0.22, "Cl–Si": {"length_Å": 2.031, "ICOHP_eV": -8.1, "ICOBI": 0.89}}, {"atoms": "5 H, bonded to 1 O", "height_over_those_Å": 0.15, "Bader_charge_e": 0.63, "Löwdin_charge_e": 0.38, "H–O": {"length_Å": 1.028, "range_Å": [1.0, 1.08], "ICOHP_eV": -7.79, "ICOBI": 0.63}}, {"atoms": "3 H, bonded to 1 Cl", "height_over_those_Å": -0.22, "Bader_charge_e": 0.38, "Löwdin_charge_e": 0.25, "H–Cl": {"length_Å": 1.338, "range_Å": [1.31, 1.4], "ICOHP_eV": -7.12, "ICOBI": 0.79}}], "lowest_and_highest_added_atom_over_the_starting_top_Å": [0.67, 3.84], "mean_distance_to_the_nearest_like_added_atom_Å": {"Cl": 3.49, "H": 2.39}, "the_surface's_atoms": [{"atoms": "1 O, bonded to 1 H of the added atoms", "rise_Å": 0.09, "Bader_charge_e": [-1.47, -1.42], "change_of_Löwdin_charge_e": 0.12}, {"atoms": "2 lifted O, bonded to 2 H of the added atoms", "rise_Å": 3.25, "Bader_charge_e": [-1.47, -1.2], "change_of_Löwdin_charge_e": 0.24}, {"atoms": "2 Si, bonded to 1 Cl of the added atoms", "rise_Å": 0.01, "Bader_charge_e": [3.35, 3.29], "change_of_Löwdin_charge_e": -0.16, "back_bonds_an_atom": {"before": 2.0, "kept": 2.0}, "kept_back_bonds": {"to": "O", "length_Å": [1.62, 1.614], "ICOHP_eV": [-8.92, -8.85], "ICOBI": [0.742, 0.756]}}], "broken_back_bonds_in_the_cell": 0, "held_by_hydrogen_bonds_alone": {"H₃O⁺": 2, "HCl": 3, "Cl⁻": 3}}, "levels_eV": {"about": "The edges are the highest filled and lowest empty levels on the mesh, from the vacuum over the top face. The whole slab's are often states of its untreated back. They are a thin slab's, which may be surface states, and aren't the bulk's ionisation energy or electron affinity.", "edges": {"r²SCAN+rVV10": {"before": {"whole_slab": [-8.36, -1.91]}, "after": {"whole_slab": [-7.83, -2.32]}}, "HSE06": {"before": {"whole_slab": [-9.29, -1.64]}, "after": {"whole_slab": [-8.46, -2.06]}}}, "rise_of_the_vacuum_level_over_the_held_atoms'_potential": {"r²SCAN+rVV10": 0.47, "RPBE": 0.5, "rev-vdW-DF2": 0.44, "HSE06": 0.48}}, "other_structures": {"others_that_r²SCAN+rVV10_relaxed_to_within_0.01_to_0.2_eV_a_cell": 12, "some_with_other_sites_or_bonds (which needn't be the next lowest)": [{"r²SCAN+rVV10_energy_above_this_one_eV_a_cell": 0.05, "added_atoms": "4 Cl bonded to 1 H; 4 H bonded to 1 Cl; 4 H bonded to 1 O; 2 Cl bonded to 1 Si; 2 Cl held by hydrogen bonds alone. Broken bonds of the surface's own: 0."}, {"r²SCAN+rVV10_energy_above_this_one_eV_a_cell": 0.17, "added_atoms": "8 Cl bonded to 1 H; 7 H bonded to 1 Cl; 1 H bonded to 1 Cl and 1 O. Broken bonds of the surface's own: 0."}]}, "structure": {"about": "Relaxed in r²SCAN+rVV10, in Cartesian Å, and without its 79 deepest atoms.", "cell": [[12.878, 0.0, 0.0], [-6.439, 11.153, 0.0], [0.0, 0.0, 29.0]], "added": ["H 9.33 1.06 15.13", "H 7.71 1.13 15.01", "Cl 10.92 1.82 14.26", "Cl 6.34 1.98 14.03", "H 12.30 0.19 14.03", "H 10.49 3.66 14.02", "H 6.87 3.69 13.96", "Cl 7.28 5.03 13.92", "Cl 6.68 10.32 13.92", "H 9.26 4.75 13.91", "Cl 2.24 9.84 13.20", "Cl -1.50 7.64 13.09", "H -2.19 8.41 12.29", "H 0.83 9.83 12.19", "Cl 4.39 7.61 11.96", "Cl 0.64 4.51 11.96"], "others": ["O 8.49 0.56 15.36", "H 2.07 10.94 14.68", "O -2.65 4.59 13.71", "H -2.58 4.58 12.68", "H 10.16 1.71 12.28", "H 6.50 1.36 12.12", "H -5.19 11.05 12.10", "H 4.16 10.16 11.65", "H 0.56 6.92 11.50", "O 0.11 9.81 11.39", "O 1.79 0.24 11.37", "O 9.92 1.83 11.33", "H 4.27 3.25 11.27", "O 10.25 4.39 11.19", "O 5.22 3.47 11.18", "H 7.85 6.29 11.18", "O 8.79 6.58 11.18", "H -0.03 10.81 11.15", "O 6.44 1.13 11.15", "H 2.19 1.79 11.15", "H 10.04 3.42 11.08", "H -3.86 8.17 11.05", "H 5.82 5.00 11.04", "O -3.41 9.05 11.04", "O 4.75 10.61 11.03", "O 1.14 7.40 10.90", "O 2.58 2.62 10.78", "O 6.27 5.78 10.65", "Si 1.66 3.86 10.31", "Si -3.95 10.37 10.30", "Si 10.68 0.80 10.30", "Si 5.36 7.08 10.28", "Si -3.13 5.62 10.26", "Si 6.06 2.44 10.24", "Si 0.68 8.75 10.20", "O 6.45 8.15 9.78", "O 2.73 4.93 9.77", "O -1.84 6.44 9.77", "O 7.40 3.17 9.73", "O 3.77 0.00 9.70", "O 11.99 1.51 9.68", "O 1.96 9.45 9.55", "O 0.57 3.60 9.14", "O -0.50 8.59 9.11", "O 4.29 6.88 9.08", "O 9.64 0.56 9.07", "O -4.96 10.12 9.05", "O 8.91 5.16 8.97", "O 5.20 2.03 8.95", "Si -1.41 7.39 8.52", "Si 3.23 5.80 8.52", "Si -0.46 2.52 8.50", "Si 6.89 9.02 8.50", "Si 7.81 4.09 8.46", "Si 4.12 0.94 8.45", "Si 2.30 10.56 8.42", "O -1.77 3.26 7.90", "O 7.36 0.06 7.88", "O -2.72 8.03 7.86", "O 2.81 1.67 7.85", "O 5.59 9.70 7.83", "O 6.53 4.82 7.83", "O 1.97 6.52 7.83", "O -0.61 6.53 7.40", "O 3.95 4.88 7.39", "O 7.60 8.10 7.36", "O 8.52 3.21 7.31", "O 0.25 1.73 7.29"]}, "beyond_DFT": {"method": "The RPA is exact exchange and the random-phase approximation's correlation on PBEsol's orbitals, in our DFT code, as single points without spin on the r²SCAN+rVV10 structures, and rSE adds renormalised single excitations. The slabs have one shifted k-point, or 2×2 where that needed a large correction, and 10 Å or more of vacuum, and the response a cutoff of 200 eV, with our DFT code's own corrections for the mesh and that cutoff. A 2×2 mesh moved three such energies by at most 2%, and six with large corrections by 1 to 22% (about 0.02 eV at most). 400 eV moved three on Si(100) by about 1%. These values haven't been checked against measurements.", "k_mesh": "1×1", "reaction": "HCl(g) → HCl(surface, split or whole)", "mean_from_the_starting_surface_eV": {"RPA": -0.13, "RPA+rSE": -0.22}}, "run_times": ["r²SCAN+rVV10 relaxation of the starting surface in our DFT code, with other functionals' single points (147 atoms): 411 s on 16 vCPUs (AMD EPYC).", "r²SCAN+rVV10 relaxations of a gas in our DFT code, with other functionals' single points, 3 runs (2 to 5 atoms): 71 to 800 s each on 8 vCPUs (AMD EPYC).", "relaxations with the treatment undone, on the learned potential PET-MAD-S (1.6): 85 s on 16 vCPUs (AMD EPYC).", "HSE06 single points in our DFT code, from r²SCAN+rVV10's states (147 atoms): 38 s on one H200.", "basin hopping on the learned potentials PET-MAD-XS and PET-MAD-S (1.6) (163 atoms): 4,113 s on 32 vCPUs (AMD EPYC).", "basin hopping on the learned potentials PET-MAD-XS and PET-MAD-S (1.6) (163 atoms): 9,501 s on 16 vCPUs (AMD EPYC).", "random changes to structures, with no calculation, 2 runs: 9 to 10 s each on 4 vCPUs (AMD EPYC).", "relaxations with a learned potential, and not DFT, 4 runs (163 atoms): 2 to 49 s each on one shared H100.", "r²SCAN+rVV10 relaxations of a coverage's candidates in our DFT code, with other functionals' single points, 2 runs (163 atoms): 596 to 7,904 s each on 16 vCPUs (AMD EPYC, Intel Xeon).", "r²SCAN+rVV10 relaxations of the surfaces that products leave behind, in our DFT code, with other functionals' single points (158 atoms): 1,941 s on 16 vCPUs (AMD EPYC).", "HSE06 single points in our DFT code, from r²SCAN+rVV10's states (163 atoms): 114 s on one H100.", "the RPA on PBEsol's orbitals, in our DFT code, 2 runs (2 to 163 atoms): 12 to 79 s each on one H100.", "the RPA on PBEsol's orbitals, in our DFT code (147 atoms): 70 s on one H200."]}